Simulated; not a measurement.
{"formula": "La2RhSi2", "space_group": "C2/m", "property": "magnetic moments under pressure", "method": {"name": "r²SCAN, from cells of slightly less and more volume with the shape and atoms relaxed, at 0 K", "program": "dft", "known_error": "In our tests of r²SCAN on three strongly magnetic metals, the net moment's fall with pressure was within 12% of the measured one in two of them, but three times too small in YFe₂, and in 29 crystals whose d ln m/d ln V was 1 or more, another meta-GGA found no magnetic order in half, and typically differed by a factor of two in the rest."}, "notes": ["The remaining notes are on the crystal's structure and ground state.", "r²SCAN can give a metal moments that are too large, or that the real one lacks, and can choose the wrong order."], "values": {"log_moment_slope_with_log_volume": 1.29, "hydrostatic_bulk_modulus_GPa": 72.8}, "structure": {"cell": {"a": 11.82, "b": 4.276, "c": 11.259, "beta": 126.21}, "sites": [["La", "4i", 0.0879, 0, 0.4044], ["La", "4i", 0.3366, 0, 0.8313], ["Rh", "4i", 0.3394, 0, 0.1205], ["Si", "4i", 0.0978, 0, 0.9242], ["Si", "4i", 0.3798, 0, 0.3705]], "relaxed_in": "r²SCAN", "starting_structure": "a calculated one from the Alexandria database"}, "ground_state": {"method": "r²SCAN", "program": "dft", "energy_above_hull_meV_per_atom": 57, "magnetic_order": "antiferromagnetic"}, "notes_on_the_results": {"notes": ["With 2% less and more volume (steps of 0.02 in ln V), and the shape and atoms relaxed, in the same magnetic order, the pressure changes by +1.51 and −1.40 GPa, which is a bulk modulus of 72.8 GPa. Each 1% of volume changes a by 0.54%, b by 0.19% and c by 0.40%, and the angles too.", "The integral of the spin density's size, which is 0.17 μB per atom, changes by −2.89% when squeezed and by +2.26% when stretched, so d ln m/d ln V is 1.29.", "The remaining notes are on the crystal's structure and ground state.", "Another structure of this formula, one from Alexandria in space group C2/m too but with its atoms arranged differently, lies 18 meV per atom below the crystal."]}, "run_times": {"this_property": ["r²SCAN relaxation in a fixed cell, 7 runs (20 atoms, 225 k-points, spin-polarised): from 2.3 min to 4.4 min (both of those: 4 steps) on 16 vCPUs (Intel Xeon), summing to 22 min."]}}